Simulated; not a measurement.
{"formula": "Ca4GdO(BO3)3", "space_group": "Cm", "property": "Bader charges", "method": {"name": "r²SCAN, with Bader's analysis of the density", "program": "our DFT code", "known_error": "In our tests on over 100 crystals, our DFT code's and VASP's mean charges of an element differed by 0.01 e in the median, and by about 0.3 e at most, in perchlorates, where our DFT code's match a calculation with all the electrons."}, "notes": ["Sites are numbered by element in the order of the structure's list, and are given only where an element's atoms differ by 0.05 e or more.", "A Bader charge is not an oxidation state: in a salt it's usually smaller, and in an alloy it also counts how the atoms share the space.", "Our own script averages the atoms' charges, and gives any maximum of the density on a bond between two like atoms of a non-metal or metalloid to those atoms.", "The remaining notes are on the crystal's structure and ground state.", "The gap in r²SCAN is typically 20 to 30% too narrow, by our tests.", "r²SCAN can choose the wrong magnetic order, or give one to a crystal that really has none."], "structure": {"cell": {"a": 8.077, "b": 15.998, "c": 3.552, "beta": 101.28}, "sites": [["Ca", "4b", 0, 0.1127, 0], ["Ca", "4b", 0.1227, 0.3175, 0.3293], ["Gd", "2a", 0.3592, 0, 0.6728], ["B", "2a", 0.7341, 0, 0.3733], ["B", "4b", 0.3093, 0.1944, 0.7549], ["O", "2a", 0.1855, 0, 0.0924], ["O", "2a", 0.5599, 0, 0.2765], ["O", "4b", 0.1521, 0.1718, 0.5572], ["O", "4b", 0.3201, 0.4253, 0.4214], ["O", "4b", 0.3279, 0.269, 0.9502], ["O", "4b", 0.4472, 0.1429, 0.7527]], "relaxed_in": "r²SCAN", "starting_structure": "a measured one from the Crystallography Open Database"}, "values": {"mean_charges_e": {"Ca": 1.62, "Gd": 2.19, "B": 2.4, "O": -1.58}, "charges_of_unlike_sites_e": {"O1": -1.44, "O2": -1.58, "O3": -1.61, "O4": -1.6, "O5": -1.61, "O6": -1.59}, "mean_basin_volumes_Å3": {"Ca": 11.8, "Gd": 14.9, "B": 1.6, "O": 15.8}}, "ground_state": {"method": "r²SCAN", "program": "our DFT code", "energy_above_hull_meV_per_atom": 0, "magnetic_order": "antiferromagnetic"}, "run_times": {"this_property": ["Our DFT code, r²SCAN single point with Bader charges (36 atoms, 96 k-points, spin-polarised): 1.7 min on 16 vCPUs (AMD EPYC)."]}}